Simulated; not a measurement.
{"formula": "Lu2NiTiO6", "space_group": "R-3", "property": "magnetic ordering temperature, exchange couplings and magnons", "method": {"name": "r²SCAN+U (U = 2.4 eV on Ni and 1.4 eV on Ti) fit to collinear orders' energies, with a classical Monte Carlo", "program": "The DFT code and UppASD 6.0.2", "known_error": "On oxides and fluorides with a U it was mostly too low, and came within a quarter of the measured ordering temperature for 7 of 9 in our first test but only 1 of 11 in a second, where it gave 0.1 to 2 times the measured one, and it was far too high for a ferromagnetic iodide."}, "notes": ["The couplings are from the energies of collinear orders, with the relaxed crystal held. 12 runs were made, in cells of up to 40 atoms. The k-meshes have 24 to 60 points.", "The magnons are from linear spin-wave theory without anisotropy.", "The Curie–Weiss temperature is much rougher than an ordering temperature, and can have the wrong sign where couplings compete.", "A coupling's neighbours are the number of such pairs that an atom of its first site has, on average.", "With the same couplings, quantum spins S would have mean-field and Curie–Weiss temperatures (S + 1)/S times as large as these classical ones.", "With a U the couplings and magnons may still be too strong. Classical spins order too low, which can hide that in the temperature.", "The remaining notes are on the crystal's structure and ground state.", "In our tests on oxides of divalent Mn or Ni, the gap in r²SCAN with a U was mostly too narrow, by up to 1.8 eV.", "r²SCAN+U can choose the wrong magnetic order, or give one to a crystal that really has none."], "values": {"neel_temperature_K": 9.9, "mean_field_temperature_K": 13, "curie_weiss_temperature_K": -17, "model_keeps_the_order": true, "magnon_bandwidth_meV": 3.9, "fastest_magnon_speed_km_per_s": 2.6, "mean_spins_with_what_they_induce_μB": {"Ni": 2.0}, "chief_couplings": [{"pair": "Ni–Ni", "distance_Å": 5.44, "neighbours": 6, "spins": "67% opposed", "J_meV": -0.11}, {"pair": "Ni–Ni", "distance_Å": 5.44, "neighbours": 6, "spins": "33% opposed", "J_meV": -0.06}, {"pair": "Ni–Ni", "distance_Å": 7.69, "neighbours": 6, "spins": "opposed", "J_meV": -0.55}]}, "structure": {"cell": {"a": 5.434, "c": 13.355}, "sites": [["Lu", "6c", 0, 0, 0.2749], ["Ni", "3a", 0, 0, 0], ["Ti", "3b", 0, 0, 0.5], ["O", "18f", 0.0253, 0.4058, 0.2544]], "relaxed_in": "r²SCAN+U (U = 2.4 eV on Ni and 1.4 eV on Ti)", "starting_structure": "a calculated one from the Alexandria database"}, "ground_state": {"method": "r²SCAN+U", "program": "dft", "energy_above_hull_meV_per_atom": 92, "magnetic_order": "antiferromagnetic"}, "notes_on_the_results": {"notes": ["They are fitted to E = −Σ J e·e over pairs of unit vectors, so a positive J favours parallel spins. There are 3 couplings, out to 7.7 Å, which take in those of longer bonds. The fit misses the energies by 0.00 meV per spin, where those energies span 3.9 meV per spin.", "All of one atom's couplings add up to: Ni +3.41 meV. In such a sum each counts as positive where it favours this order. In the model, parallel spins lie 3.9 meV per spin above this order, with the structure held.", "In the model this order is stable against every small turn, so no spiral, canting or other order lies lower."]}, "run_times": {"this_property": ["r²SCAN+U single point, 10 runs (spin-polarised): from 9 s (20 atoms, 36 k-points) to 43 s (40 atoms, 24 k-points) on 16 vCPUs, summing to 4.3 min.", "r²SCAN+U single point, 2 runs (20 atoms, 49 k-points, spin-polarised): 17 to 20 s each on 4 vCPUs (Intel Xeon).", "UppASD, classical Heisenberg Monte Carlo temperature scan with the model's ground state and spin waves (2 spins and 18 couplings per cell, supercells of some thousands of spins): 21 s on 16 vCPUs (AMD EPYC).", "Together these used 77 vCPU-minutes."]}}